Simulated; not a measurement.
{"step": "Ru(CH3C(CH2)CC(CH2)CH3)* → Ru* + CH3C(CH2)CC(CH2)CH3*", "face": "Ru(10-11)", "about": "Part of a network of reactions for the thermal atomic layer deposition of Ru on itself. The slab was cut from the crystal at rev-vdW-DF2's lattice (a = 2.711, c = 4.276 Å), and is 6.5 Å thick, with its lowest 50% of atoms held. In rev-vdW-DF2 its surface energy is 10% above that of the lowest face that was tried, (0001). In rev-vdW-DF2's tests of this slab with Cl, CO and an adatom, a finer k-mesh than the energies' moved an energy of adsorption by up to 0.02 eV (1.0%), a wider cell (where the site was the same) by 0.008 eV (0.4%), and more held layers by 0.09 eV (4.8%), where the percentages are of those energies' mean size.", "method": "Plane-wave PAW DFT in our DFT code. rev-vdW-DF2 made the structures and vibrations, from starts that learned potentials proposed, and r²SCAN+rVV10, optB88-vdW and RPBE are single points on those structures. optB88-vdW is close kin to rev-vdW-DF2, so their agreement shows little, and RPBE has no dispersion, so it binds large fragments too weakly. A star marks what is adsorbed. Each fragment is alone in its cell on a clean face, where a film that grows is crowded and rough. Energies are electronic, with no zero-point energy unless they say so. The slab is Ru56, with its lowest 28 atoms held, in a cell of 0.93 nm² by 25 Å, with a dipole correction. Its k-mesh is 2×2 shifted for structures and 3×3 for energies, which are extrapolated from a Gaussian smearing of 0.2 eV. Each energy had a search for lower electronic states. rev-vdW-DF2's also tested for a magnet, and the other methods have spin only where it found one. Wavenumbers are with the slab held still, so by the reduced mass the stretch of a bond to one of its atoms is too low, by up to about half where that atom is much the lighter. Reactants and products are each at their lowest found, and apart, from runs that aren't among those timed here. Atoms count as bonded within 1.22 times the sum of their covalent radii plus 0.1 Å, and hollows of different stacking aren't told apart.", "search": "The learned potential PET-MAD began 32 scans, and refined the lowest, which it also tried at 24 other places. Another learned potential climbed from 32 copies of the lowest tops. DFT tried 2 of the lowest paths, and a lower one may exist. Moves between sites and conformers are taken to be faster than the step. One calculator jumped between all these structures, which is the likely cause of any warning on its trajectory's energy.", "known_errors": ["Against 15 barriers of small molecules on Ru, Rh, Ir and NiAl, derived from measurements (three are those of functionals that match molecular beams, one of them RPBE), the mean absolute error was 0.41 eV (46% of the mean size) in rev-vdW-DF2, 0.50 (55%) in r²SCAN+rVV10, 0.35 (39%) in optB88-vdW and 0.16 (18%) in RPBE. On average rev-vdW-DF2 put the 7 from the gas 0.56 eV (77%) too low, the 5 splittings on the surface 0.29 eV (31%) too low and the 3 recombinations 0.28 eV (22%) too high. In rev-vdW-DF2, 29 differences between them of over 0.2 eV (0.87 on average) were 58% off, and 86% had the right sign. So rev-vdW-DF2 missed our pass mark (0.2 eV and 25%, with differences under 50% off and 85% right in sign). RPBE met it. Trends between faces are barely tested. No measured case had a halogen, a precursor or a large ligand, or was on Mo or a silicide.", "In all 26 whole reactions that were checked against tabulated enthalpies (of metal halides, carbonyls and RuO₄), all four methods put the way from the gaseous precursor to the film too far uphill, by a mean 1.6 to 1.9 eV a molecule (47% to 57% of the mean size). Their spread doesn't show this error, and how it's shared among the steps is unknown.", "A random 162 steps were searched again on PET-MAD alone, about three times as hard and from another seed. In rev-vdW-DF2 its top was over 0.1 eV lower (about 14% of a typical barrier) in 24, and that much higher in 11. Only 10 of the lower ones were converged saddles that lead to the products, and those were at most 0.5 eV lower.", "As a test of the program alone, VASP made r²SCAN+rVV10 single points on the same structures for 1099 steps of smaller fragments without spin. Its barriers differed from our DFT code's by a mean 0.004 eV (0.6% of their mean size), and by at most 0.03."], "outcome": "On the lowest proposed path DFT couldn't converge this step's saddle, so the barrier is only an estimate, which may be too high or too low. The top is no stationary point: DFT relaxed it with its reacting coordinates held where PET-MAD's path was highest, and with springs on any other bond within the adsorbate that was about to part. ", "reaction_energy_eV": {"rev-vdW-DF2": -0.28, "r²SCAN+rVV10": -0.23, "optB88-vdW": -0.34, "RPBE": -0.52, "range": "0.29 eV, 85% of their mean size (0.11 eV without RPBE)", "signs": "agree"}, "in_rev-vdW-DF2": {"apart": {"Ru(CH3C(CH2)CC(CH2)CH3)*": "Ru to 4 Ru; C to 1 Ru (×3); C to 3 Ru; C to 2 Ru; H to 1 Ru", "Ru*": "Ru to 4 Ru", "CH3C(CH2)CC(CH2)CH3*": "C to 2 Ru (×3); H to 1 Ru (×2); C to 1 Ru (×2)"}, "at_the_top": {"bonds_to_the_slab_Å": {"Ru1–Ru(s)": [2.38, 2.39, 2.6, 2.69], "C2–Ru(s)": [2.28, 2.36, 2.52], "C5–Ru(s)": [2.14], "C10–Ru(s)": [2.11, 2.38, 2.39], "C11–Ru(s)": [2.19], "C12–Ru(s)": [2.16]}, "own_bonds_Å": {"C2–C5": 1.48, "C5–C6": 1.51, "C5–C10": 1.46, "C10–C11": 1.46, "C11–C12": 1.49, "C11–C15": 1.52}, "bader_charge_e": -0.83, "bader_charges_e": {"Ru1": -0.02, "C2": -0.28, "C5": -0.1, "C6": 0.03, "C10": -0.31, "C11": -0.09, "C12": -0.17, "C15": 0.02}, "work_function_eV": {"clean": 5.2, "with_it": 4.1}, "d_band_centre_of_the_bonded_atoms_when_clean_eV": -1.38, "largest_move_of_a_slab_atom_Å": 0.14, "wavenumbers_cm-1": "92i 90 108 109 110 131 147 166 199 224 248 291 316 355 371 389 448 468 515 548 582 597 769 823 861 925 951 968 985 993 1005 1046 1148 1188 1207 1290 1308 1339 1355 1382 1408 1417 1426 1456 2441 2828 2895 2902 2920 2979 2988 2996 3027 3044"}}, "run_times": ["a search for a fragment's poses with the learned potential PET-MAD (74 atoms): 703 s on 16 vCPUs (Intel Xeon).", "a search for a step's saddles with the learned potential PET-MAD (74 atoms): 629 s on 16 vCPUs (Intel Xeon).", "rev-vdW-DF2 search for a saddle and its ends in our DFT code, with the learned potential PET-MAD choosing the steps (74 atoms): 4,083 s on 16 vCPUs (Intel Xeon).", "rev-vdW-DF2 relaxation of a slab in our DFT code (56 atoms): 27 s on 16 vCPUs (AMD EPYC).", "rev-vdW-DF2 single point on a slab in our DFT code, with a search for lower electronic states, 3 runs (56 to 74 atoms): 19 to 386 s each on 16 vCPUs (AMD EPYC).", "r²SCAN+rVV10 single point on a slab in our DFT code, with a search for lower electronic states, 2 runs (56 to 74 atoms): 107 to 205 s each on 16 vCPUs (AMD EPYC).", "optB88-vdW single point on a slab in our DFT code, with a search for lower electronic states, 2 runs (56 to 74 atoms): 59 to 68 s each on 16 vCPUs (Intel Xeon).", "RPBE single point on a slab in our DFT code, with a search for lower electronic states, 2 runs (56 to 74 atoms): 29 to 39 s each on 16 vCPUs (AMD EPYC, Intel Xeon).", "searches for saddles and their ends with a learned potential, and not DFT (74 atoms): 20 s on one shared H100.", "rev-vdW-DF2 force constants of an adsorbate by finite differences in our DFT code, 3 runs (74 atoms): 445 to 585 s each on 16 vCPUs (AMD EPYC, Intel Xeon)."]}